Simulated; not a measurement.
{"formula": "Sc2NbC2", "space_group": "R-3m", "property": "optical response and colour of a metal", "method": {"name": "r²SCAN", "program": "dft", "known_error": "In our tests on 21 metals, its reflectance near 633 nm missed the measured one by 4 percentage points in the median, but by 19 to 28 in copper, TiN and AuAl₂, and in an earlier test by 38 in VN."}, "notes": ["The spectrum is that of independent particles, without local fields or spin–orbit coupling. The free electrons' damping isn't calculated, but taken as 0.1 eV. The transitions between bands are smeared by 0.1 eV, and their lifetimes, which would smooth peaks and dips, are left out.", "A reflectance is a flat surface's at normal incidence, and the colour is that of its mirror reflection in daylight. They and ε are means over polarisations. The film is free-standing and has that mean ε, and the sunlight is AM1.5G. The sphere is far smaller than the wavelength, and a value for a range is a mean over photon energy. The dip is the lowest clear local minimum from 390 to 750 nm, and its place is only rough.", "These are the figures of the magnetic order that is given, and can change much with that order. The plasma energy and colour can be far off if the moments are false.", "The lowest plasmon is taken as the first energy at which ε₁ rises through zero with an ε₂ under 2, or under 5 if that zero is sharp. The strongest peak of energy loss can lie far higher. Over 8 eV ε₁ often grazes zero, so the plasmon can be many eV wide, and another zero could have counted. Its energy hasn't been tested against measurement."], "caution": "The crystal's structure or ground state is in some doubt; see the notes after the results.", "structure": {"cell": {"a": 3.231, "c": 24.425}, "sites": [["Sc", "6c", 0, 0, 0.2298], ["Nb", "3a", 0, 0, 0], ["C", "6c", 0, 0, 0.3862]], "relaxed_in": "r²SCAN", "starting_structure": "a guess, made by putting other elements into another crystal's structure, and relaxing or resizing it with learned potentials"}, "values": {"unscreened_plasma_energy_of_free_electrons_eV": 3.75, "least_unscreened_plasma_energy_over_polarisations_eV": 2.05, "polarisation_of_plasmon_and_onset": "across c", "lowest_plasmon_eV": 16.03, "interband_onset_eV": null, "reflectance_percent": {"450 nm": 32, "550 nm": 41, "633 nm": 47, "650 nm": 49}, "permittivity_at_633_nm": {"ε1": 0.78, "ε2": 11}, "dip_in_reflectance": {"wavelength_nm": 440, "reflectance_percent": 32}, "interband_ε2": {"0.5 eV": 20, "0.75 eV": 13, "1 eV": 12, "1.25 eV": 24, "1.5 eV": 25, "2 eV": 11, "3 eV": 9.0, "5 eV": 8.6}, "colour_CIELAB": {"L*": 71, "a*": 1, "b*": 11, "C*": 11}, "sunlight_absorbed_by_an_opaque_piece_percent": 51, "daylight_through_a_10_nm_film_percent": 39, "width_of_hyperbolic_range_eV": 0.0, "absorption_of_a_small_sphere_in_water_um2_per_um3": {"400 to 700 nm": 19, "700 to 1350 nm": 5.4}, "mean_interband_ε2_from_800_to_2500_nm": 18}, "ground_state": {"method": "r²SCAN", "program": "dft", "energy_above_hull_meV_per_atom": 23, "magnetic_order": "antiferromagnetic"}, "notes_on_the_results": {"notes": ["The free electrons' plasma energy is 3.75 eV (4.4 across c and 2.0 along c). The plasmon is given for light polarised across c, where the crystal conducts best. That polarisation's ε₁ first rises through zero at 0.96 eV, but with an ε₂ of 14 that is too damped to count as a plasmon. The lowest zero that is sharp, or has little loss, is the plasmon at 16.03 eV.", "Up to 8 eV, the mean ε₂ of the transitions between bands has local peaks of 23 at 1.4 eV, 11 at 3.3 eV, 9.4 at 5.3 eV and 8.6 at 6.6 eV. For light polarised across c, the ε₂ of the transitions between bands is already over 1 at 0.3 eV, the lowest energy that is looked at, so no onset is given. A clear window, in which it stays under 1 just above the plasmon, is looked for only where the plasmon lies under 5 eV.", "At 633 nm, by axis, ε is −3.1 + 10i across c and 8.6 + 14i along c. Depending on the polarisation, it reflects 50% across c and 42% along c, a contrast of 8 points.", "Between 0.5 and 5 eV, a small sphere of it in water absorbs with its most prominent peak at 2.52 eV, where its cross-section for each volume is 23 μm² per μm³ and ε is 0.79 + 7.0i for the polarisation that absorbs most. By 5 eV that cross-section has risen further, to 41. The sphere's plasmon needs ε₁ near −3.5 and a small ε₂.", "From 1.50 eV to 2.29 eV, ε₁ is negative for one polarisation and positive for another, and that is the widest of several such stretches. But to count as hyperbolic it has to be larger in size than ε₂ in both, and no such range is 0.05 eV wide. Within that stretch it comes nearest at 1.81 eV, where ε is −6.6 + 12i across c and 8.3 + 15i along c.", "The remaining notes are on the crystal's structure and ground state.", "The crystal lies 23 meV per atom above another structure of this formula, one from our own calculations in space group P-3m1.", "Only some starts reach its moments, and DFT often gives such a metal moments that the real one lacks, so this one's may not be real."]}, "run_times": {"this_property": ["r²SCAN single point with independent-particle optics (5 atoms, 1,250 k-points, 39 empty bands, k·p interpolation between the k-points, spin-polarised): 37 min on 4 vCPUs (AMD EPYC)."]}}